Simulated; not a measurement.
{"formula": "Ca2Fe2Co3C4", "space_group": "Fmmm", "property": "Bader charges", "method": {"name": "r²SCAN, with Bader's analysis of the density", "program": "our DFT code", "known_error": "In our tests on over 100 crystals, our DFT code's and VASP's mean charges of an element differed by 0.01 e in the median, and by about 0.3 e at most, in perchlorates, where our DFT code's match a calculation with all the electrons."}, "notes": ["Sites are numbered by element in the order of the structure's list, and are given only where an element's atoms differ by 0.05 e or more.", "A Bader charge is not an oxidation state: in a salt it's usually smaller, and in an alloy it also counts how the atoms share the space.", "Our own script averages the atoms' charges, and gives any maximum of the density on a bond between two like atoms of a non-metal or metalloid to those atoms.", "Electrons between the atoms, as in an electride, count as an atom's unless the density has a maximum there.", "The remaining notes are on the crystal's structure and ground state.", "r²SCAN puts the magnetic metals Cr, Fe and Co too low in energy beside many of their compounds, so one that has been made can seem unstable, most of all where that element is among its competing phases.", "r²SCAN can give a metal moments that are too large, or that the real one lacks, and can choose the wrong order."], "values": {"mean_charges_e": {"Ca": 1.33, "Fe": 0.57, "Co": 0.3, "C": -1.17}, "charges_of_unlike_sites_e": {"Co1": 0.26, "Co2": 0.32}, "mean_basin_volumes_Å3": {"Ca": 11.7, "Fe": 9.4, "Co": 11.0, "C": 10.2}}, "structure": {"cell": {"a": 4.913, "b": 9.464, "c": 9.987}, "sites": [["Ca", "8i", 0, 0, 0.35], ["Fe", "8f", 0.25, 0.25, 0.25], ["Co", "4a", 0, 0, 0], ["Co", "8e", 0.25, 0.25, 0], ["C", "16m", 0, 0.1605, 0.1321]], "relaxed_in": "r²SCAN", "starting_structure": "a calculated one, made by putting other elements into a structure from the Materials Project or the Crystallography Open Database and relaxing it with the learned potential PET-OMat"}, "ground_state": {"method": "r²SCAN", "program": "our DFT code", "energy_above_hull_meV_per_atom": 214, "magnetic_order": "ferrimagnetic"}, "run_times": {"this_property": ["Our DFT code, r²SCAN single point with Bader charges (11 atoms, 720 k-points, spin-polarised): 50 s on 16 vCPUs (AMD EPYC)."]}}